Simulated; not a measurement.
{"formula": "Ba2PdGa5", "space_group": "Cmcm", "property": "relaxed structure and formation energy", "method": {"name": "r²SCAN", "program": "dft", "known_error": "On alloys and other crystals with few anions or none in our tests, it missed measured formation enthalpies by 0.05 eV per atom and volumes by 1.5% on average. Its competing phases and elements may have used any of our builds. Put on one zero, their energies agreed within 0.13 meV per atom in nine of ten, but about one magnetic run in fifty ended in another state."}, "notes": ["DFT took every step of the relaxation. No distortion of lower symmetry was looked for, except any that an order of spins or orbitals brings, so the crystal may be unstable against one.", "The hull is built from a list of measured and predicted phases of these elements, in the same method. Most of those were relaxed by a learned potential and then loosely by DFT, which in a few left the potential's cell as it was.", "In our tests the cohesive energies of 22 transition metals missed by 0.4 eV per atom on average, and a compound carries its elements' errors in proportion.", "The states at the Fermi level are averaged over about 0.1 eV.", "A label such as Ba1 counts that element's sites, in the structure's order.", "The formation energy is relative to bcc Ba, fcc Pd (ferromagnetic in r²SCAN, unlike the real metal; the moments lower that metal by about 10 meV per Pd atom) and α-Ga.", "Our list of phases has no other structure of this formula, so none was compared."], "caution": "Some of these results are doubtful; see the notes after them.", "structure": {"cell": {"a": 4.594, "b": 17.692, "c": 9.362}, "sites": [["Ba", "4a", 0, 0, 0], ["Ba", "4c", 0, 0.201, 0.25], ["Pd", "4c", 0, 0.5611, 0.25], ["Ga", "4c", 0, 0.4148, 0.25], ["Ga", "8f", 0, 0.1852, 0.6113], ["Ga", "8f", 0, 0.3546, 0.5155]], "relaxed_in": "r²SCAN", "before_relaxation": {"source": "a calculated one from the Alexandria database", "space_group": "Cmcm", "cell": {"a": 4.657, "b": 17.835, "c": 9.441}, "sites": [["Ba", "4a", 0, 0, 0], ["Ba", "4c", 0, 0.2026, 0.25], ["Pd", "4c", 0, 0.5605, 0.25], ["Ga", "4c", 0, 0.4144, 0.25], ["Ga", "8f", 0, 0.1856, 0.6099], ["Ga", "8f", 0, 0.3554, 0.5189]]}}, "values": {"formation_energy_eV_per_atom": -0.526, "energy_above_hull_meV_per_atom": 81, "cohesive_energy_eV_per_atom": 3.32, "band_gap_eV": 0.0, "states_at_fermi_level_per_eV_per_atom": 0.31, "unenhanced_sommerfeld_coefficient_mJ_per_K2_per_mol_of_atoms": 0.73, "density_g_per_cm3": 6.37, "volume_Å3_per_atom": 23.78, "magnetic_order": "none", "dimensions_of_bonding": 3, "is_polar": false, "nearest_neighbours_Å": {"Pd–Ga": 2.59, "Ga–Ga": 2.6, "Ba–Ga": 3.32}, "neighbours": {"Ba1": "10 Ga (2 at 3.44, 4 at 3.45 and 4 at 3.61 Å) and 4 Pd at 3.45 Å", "Ba2": "13 Ga at 3.32 to 3.78 Å and 2 Pd at 3.38 Å", "Pd": "3 Ga (1 at 2.59 and 2 at 2.65 Å) and 6 Ba (2 at 3.38 and 4 at 3.45 Å)", "Ga1": "1 Pd at 2.59 Å, 6 Ga (2 at 2.70 and 4 at 3.18 Å) and 5 Ba (4 at 3.61 and 1 at 3.78 Å)", "Ga2": "6 Ga (3 at 2.60 to 2.68 and 3 at 3.13 to 3.18 Å) and 4 Ba (2 at 3.32, 1 at 3.39 and 1 at 3.44 Å)", "Ga3": "1 Pd at 2.65 Å, 4 Ga (2 at 2.68, 1 at 2.70 and 1 at 3.13 Å) and 5 Ba (2 at 3.33, 2 at 3.45 and 1 at 3.68 Å)"}, "lowest_mixture_of_other_formulas": [{"formula": "BaGa2", "space_group": "P6/mmm", "share_of_atoms": 0.375, "formation_energy_eV_per_atom": -0.577, "structure_is_from": "the Materials Project"}, {"formula": "BaGa4", "space_group": "I4/mmm", "share_of_atoms": 0.312, "formation_energy_eV_per_atom": -0.509, "structure_is_from": "the Materials Project"}, {"formula": "BaPd2Ga2", "space_group": "P2_1/c", "share_of_atoms": 0.312, "formation_energy_eV_per_atom": -0.739, "structure_is_by_analogy": true}], "energy_above_that_mixture_meV_per_atom": 81}, "notes_on_the_results": {"notes": ["Started from a learned potential's guess instead, DFT relaxes the crystal into another form, which isn't clearly lower.", "No moments survive from a start with parallel spins."]}, "run_times": {"relaxation_and_ground_state": ["The learned potential PET-MAD, first guess at the structure, which DFT may not use (16 atoms): 15 s on 4 vCPUs (Intel Xeon).", "r²SCAN single point, 4 runs (16 atoms): from 12 s (80 k-points, light settings) to 28 s (24 k-points, spin-polarised) on 4 vCPUs, summing to 84 s.", "r²SCAN single point, 4 runs (16 atoms): from 12 s (270 k-points) to 18 s (80 k-points, spin-polarised, light settings) on 16 vCPUs (Intel Xeon), summing to 58 s.", "r²SCAN relaxation, 3 runs (16 atoms): from 11 s (48 k-points, 4 steps) to 43 s (108 k-points, 7 steps) on 16 vCPUs (Intel Xeon), summing to 67 s.", "r²SCAN single point with band energies (16 atoms, 144 k-points, bands at 142 k-points): 33 s on 16 vCPUs (Intel Xeon).", "Together these used 49 vCPU-minutes."]}}